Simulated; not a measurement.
{"formula": "AlTeBr", "space_group": "C2/m", "property": "electric field gradients and quadrupole couplings", "method": {"name": "r²SCAN+rVV10", "program": "dft", "known_error": "In our tests on 74 crystals, 83 quadrupole couplings of various elements lay typically 10% from the measured ones, and within 25% four times in five, though small ones can be far off."}, "notes": ["The gradients are for atoms at rest. Vzz is the tensor's principal value of largest size. A coupling is the size of eQVzz/h, for the isotope's tabulated quadrupole moment Q (Stone, IAEA, INDC(NDS)-0833, 2021).", "Spin–orbit coupling is left out, which can move the gradients at and beside Te. In our tests it moved some heavy elements' by next to nothing, and Bi's in Bi₂Se₃ by over half.", "The remaining notes are on the crystal's structure and ground state.", "The gap in r²SCAN+rVV10 is typically 20 to 30% too narrow, by our tests.", "With spin–orbit coupling a gap in r²SCAN+rVV10 is usually too narrow, so it needn't be nearer the real one than the gap without."], "caution": "The crystal's structure or ground state is in some doubt; see the notes after the results.", "structure": {"cell": {"a": 15.262, "b": 4.056, "c": 6.439, "beta": 93.24}, "sites": [["Al", "4i", 0.1672, 0, 0.0401], ["Te", "4i", 0.3289, 0, 0.2245], ["Br", "4i", 0.0613, 0, 0.2737]], "relaxed_in": "r²SCAN+rVV10", "starting_structure": "a calculated one from the Open Quantum Materials Database"}, "values": {"sites": {"Al": {"Vzz_1e21_V_per_m2": -1.43, "asymmetry": 0.0, "isotope": "27Al", "quadrupole_coupling_size_MHz": 5.06, "highest_NQR_line_MHz": 1.52}, "Te": {"Vzz_1e21_V_per_m2": 8.43, "asymmetry": 0.67}, "Br": {"Vzz_1e21_V_per_m2": 30.4, "asymmetry": 0.02, "Vzz_axis": "towards a neighbouring Al", "isotope": "79Br", "quadrupole_coupling_size_MHz": 227, "highest_NQR_line_MHz": 114}}}, "ground_state": {"method": "r²SCAN+rVV10", "program": "dft", "energy_above_hull_meV_per_atom": 17, "magnetic_order": "none"}, "notes_on_the_results": {"notes": ["By Löwdin's projections, Br's p orbital along the axis of Vzz holds 1.60 electrons, and the two across it 1.89 each on average. These counts move charge from anions to cations, so they compare only between sites with like neighbours, and to about 0.03 electron. In our tests such counts followed large changes of a gradient, but not always those of about 10%.", "The remaining notes are on the crystal's structure and ground state.", "The crystal's relaxation moved far from the starting structure.", "The crystal lies 17 meV per atom above another structure of this formula, one from Alexandria in space group Pnnm."]}, "run_times": {"this_property": ["r²SCAN+rVV10 single point with electric field gradients (6 atoms, 200 k-points): 24 s on 4 vCPUs (Intel Xeon).", "r²SCAN+rVV10 single point (6 atoms, 200 k-points): 16 s on 4 vCPUs (AMD EPYC).", "Together these used 2.7 vCPU-minutes."]}}